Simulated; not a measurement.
{"formula": "Ca3Ge2As4", "space_group": "P2_1/c", "property": "Bader charges", "method": {"name": "r²SCAN, with Bader's analysis of the density", "program": "our DFT code", "known_error": "In our tests on over 100 crystals, our DFT code's and VASP's mean charges of an element differed by 0.01 e in the median, and by about 0.3 e at most, in perchlorates, where our DFT code's match a calculation with all the electrons."}, "notes": ["Sites are numbered by element in the order of the structure's list, and are given only where an element's atoms differ by 0.05 e or more.", "A Bader charge is not an oxidation state: in a salt it's usually smaller, and in an alloy it also counts how the atoms share the space.", "Our own script averages the atoms' charges, and gives any maximum of the density on a bond between two like atoms of a non-metal or metalloid to those atoms."], "values": {"mean_charges_e": {"Ca": 1.46, "Ge": 0.37, "As": -1.27}, "charges_of_unlike_sites_e": {"As1": -1.45, "As2": -1.12, "As3": -1.07, "As4": -1.46}, "mean_basin_volumes_Å3": {"Ca": 14.6, "Ge": 18.4, "As": 35.2}}, "structure": {"cell": {"a": 7.311, "b": 17.932, "c": 7.271, "beta": 111.66}, "sites": [["Ca", "4e", 0.2176, 0.1833, 0.0127], ["Ca", "4e", 0.2556, 0.0583, 0.5115], ["Ca", "4e", 0.2627, 0.5616, 0.5022], ["Ge", "4e", 0.2096, 0.6271, 0.0311], ["Ge", "4e", 0.3185, 0.7409, 0.9205], ["As", "4e", 0.0027, 0.5595, 0.7453], ["As", "4e", 0.03, 0.6862, 0.2238], ["As", "4e", 0.4857, 0.1954, 0.7684], ["As", "4e", 0.4946, 0.0659, 0.2526]], "relaxed_in": "r²SCAN", "starting_structure": "a measured one from the Crystallography Open Database"}, "ground_state": {"method": "r²SCAN", "program": "our DFT code", "energy_above_hull_meV_per_atom": 0, "magnetic_order": "none"}, "notes_on_the_results": {"notes": ["The remaining notes are on the crystal's structure and ground state.", "At its size, the gap in r²SCAN is typically 20 to 40% too narrow, by our tests, and can be under half the real one."]}, "run_times": {"this_property": ["Our DFT code, r²SCAN single point with Bader charges (36 atoms, 60 k-points): 82 s on 16 vCPUs (AMD EPYC)."]}}